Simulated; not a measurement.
{"formula": "CsMnAcBr6", "space_group": "P-31c", "property": "magnetocrystalline anisotropy and orbital moments", "method": {"name": "r²SCAN with spin–orbit coupling, in the projected form, by second variation", "program": "dft", "known_error": "On insulators with first-row d³ or high-spin d⁵ ions in our tests, it missed the measured anisotropy by up to 0.35 meV per magnetic atom. On eight of those in the DFT code, second variation missed by up to 0.13 meV, which was half of that crystal's measured value, and gave the wrong sign for one with a tiny anisotropy. r²SCAN has no unique form for spins that can tilt. On 60 random magnets with small cells, in the DFT code but with older PAW data and coarser k-meshes, the spin–orbit part in its multicollinear form, which we trust less, differed from the projected form's by a median of 21%, and had the other sign for 6. In the projected form, second variation came within 10% of self-consistent runs for 56 of the 58 of those that had both."}, "notes": ["These values belong to the calculated collinear order, which may well not be the real one, and another order would have others.", "With so heavy an element, second variation can be a third off a self-consistent result.", "The anisotropy is for 0 K, and includes the dipolar energy. We haven't tested the orbital moments against measurements.", "The remaining notes are on the crystal's structure and ground state.", "In our tests on five chlorides and bromides, the gap in r²SCAN with a U was up to 1.5 eV too narrow.", "r²SCAN+U+rVV10 can choose the wrong magnetic order, or give one to a crystal that really has none."], "caution": "Some of these results are doubtful; see the notes after them.", "structure": {"cell": {"a": 7.483, "c": 15.306}, "sites": [["Cs", "2b", 0, 0, 0], ["Mn", "2c", "1/3", "2/3", 0.25], ["Ac", "2d", "2/3", "1/3", 0.25], ["Br", "12i", 0.0329, 0.3889, 0.1434]], "relaxed_in": "r²SCAN+U+rVV10 (U = 1.7 eV on Mn)", "starting_structure": "a calculated one from the Alexandria database"}, "values": {"anisotropy_constant_MJ_per_m3": -0.0041, "anisotropy_energy_meV_per_magnetic_atom": -0.0095, "easy_plane_at_right_angles_to": "c", "direction_is_clear_of_the_known_error": false, "spin_magnetisation_T": 0.16, "orbital_moments_μB": {"spins along c": {"Mn": 0.012}, "spins along [1 −1 0]": {"Mn": 0.012}}}, "ground_state": {"method": "r²SCAN+U+rVV10", "program": "dft", "energy_above_hull_meV_per_atom": 119, "magnetic_order": "ferromagnetic", "kind_of_order_is_decided_in_this_method": false}, "notes_on_the_results": {"notes": ["Spin–orbit coupling is added to the collinear state by second variation. In r²SCAN the spin moments within atomic spheres are Mn 4.53 μB. This calculation leaves out the U, so its moments and gap differ from the ground state's. Without spin–orbit coupling, and on a rough k-mesh, the gap is about 3.6 eV.", "The spins come out lying in the plane at right angles to c. Along c they cost 0.0095 meV per magnetic atom more, so K = −0.0041 MJ/m³. K is less than semilocal functionals usually miss by in an insulator, so which direction is easier isn't settled.", "In meV per magnetic atom, the energy along [1 −1 0] less that along c is made of −0.0060 from spin–orbit coupling in second variation and −0.0035 from the dipolar fields between the atoms (without a sample's shape). Half the change in each element's spin–orbit energy is Cs −0.0005, Mn −0.0077, Ac +0.0060, Br −0.0035. That splits what two elements cause together equally between them, and would add up to the first part if second order were exact.", "Orbital moments are means over a site's atoms, projected on orthogonalised (Löwdin) atomic orbitals, in second variation, and positive where parallel to the atom's spin.", "The anisotropy field 2|K|/M would be 0.066 T, but no field, magnetic hardness or energy product is given as a value, since K's sign isn't settled.", "The dipolar part is summed over the spin density of the run without spin–orbit coupling. It leaves out each atom's field on itself, taking an atom to be all the points that lie nearest to it. With touching spheres as the atoms, it would be −0.0041 meV per magnetic atom, in place of −0.0035.", "In its projected form, r²SCAN sees the spin density only along the direction that is being tested, so a tilt of the spins away from that direction has no exchange field.", "The finest k-mesh has 144 points, with a smearing of 0.05 eV. The directions are compared by their free energies at that smearing. The PAW data and the cutoff, of 528 eV, are the defaults of the DFT code.", "The remaining notes are on the crystal's structure and ground state.", "The magnetic order is undecided, since the lowest states are too close to rank with confidence. The spins lie 7.5 Å or more apart and hardly couple, so they would be paramagnetic at all but the lowest temperatures.", "The gap depends on the order: in r²SCAN+U+rVV10 and on the same k-points, another state, with opposed spins and no net moment, has a gap that is 0.13 eV wider."]}, "run_times": {"this_property": ["r²SCAN single point (18 atoms, 18 k-points, spin-polarised): 12 s on 8 vCPUs (Intel Xeon).", "NumPy and SciPy, dipolar sum over the spin density: 18 s on 8 vCPUs (Intel Xeon).", "r²SCAN single point with force-theorem magnetic anisotropy, continued from the converged state, 2 runs (18 atoms, 18 k-points, spin-polarised): 33 s and 73 s (144-point k-mesh for the non-self-consistent bands) on 8 vCPUs (Intel Xeon).", "Together these used 18 vCPU-minutes."]}}